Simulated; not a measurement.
{"formula": "ThReB4", "space_group": "Cmmm", "property": "surface energy and work function", "of": {"face": "(1 3 1)", "termination": "2 B, with ReB at 0.14 Å beneath it as cut"}, "method": {"name": "r²SCAN on a slab", "program": "dft", "known_error": "In our r²SCAN tests, work functions were 0.2 eV too low on average and up to 0.7 (37 faces of 16 crystals), and five elements' mean surface energies within 21% of measurement; compounds' are untested."}, "notes": ["The surface stress is rough: in our test on one face of a metal, it went from 0.8 to 1.9 N/m with the mesh and the thickness.", "The cut breaks 24.2 Th–B (2.76 to 2.85 Å), 17.3 Re–B (2.34 to 2.46 Å), 10.4 Th–Re (3.04 to 3.19 Å), 6.9 B–B (1.70 to 1.88 Å) and 6.9 Th–Th (3.74 to 3.87 Å) bonds per nm², for the two new faces together.", "The slab is bare and stoichiometric. A learned potential (PET-OMat) chose its cut and starting positions, from which r²SCAN relaxed it. A reconstruction may have been missed, and no other thickness was tried.", "The values leave out spin–orbit coupling."], "structure": {"cell": {"a": 7.479, "b": 9.57, "c": 3.739}, "sites": [["Th", "4i", 0, 0.1985, 0], ["Re", "4g", 0.3182, 0, 0], ["B", "4h", 0.1307, 0, 0.5], ["B", "4j", 0, 0.411, 0.5], ["B", "8q", 0.2186, 0.345, 0.5]], "relaxed_in": "r²SCAN", "starting_structure": "a calculated one from the Materials Project", "slab": {"atoms": 60, "thickness_A": 11.5, "surface_cell": {"a": 7.13, "b": 8.36, "gamma": 103.6}}}, "values": {"surface_energy_J_per_m2": 2.26, "work_function_eV": 3.79, "tensile_surface_stress_averaged_over_directions_N_per_m": 3.6, "outer_atoms_move_out_from_slab_middle_A": {"B": {"least": -0.23, "greatest": -0.1}}}, "ground_state": {"method": "r²SCAN", "program": "dft", "energy_above_hull_meV_per_atom": 0, "magnetic_order": "none"}, "run_times": {"this_property": ["The learned potential PET-OMat, first guess at the structure, which DFT may not use (12 atoms): 8 s on 4 vCPUs (Intel Xeon).", "The learned potential PET-OMat, screening and relaxations of candidate slabs, 3 runs (at most 112 atoms): from 51 s (1 face) to 2.3 min (12 faces) on 16 vCPUs, summing to 4.1 min.", "r²SCAN relaxation in a fixed cell, 3 runs (cell with vacuum): from 25 s (24 atoms, 60 k-points, 6 steps) to 69 s (60 atoms, 30 k-points, 7 steps) on 16 vCPUs (AMD EPYC), summing to 2.0 min.", "r²SCAN single point, 6 runs: from 17 s (12 atoms, 1,485 k-points) to 47 s (60 atoms, 56 k-points, cell with vacuum) on 16 vCPUs (AMD EPYC), summing to 2.5 min.", "Together these used 2.3 vCPU-hours.", "These runs were for 3 cuts of its faces together."]}}